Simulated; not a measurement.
{"formula": "Sr2RhIr3Sn4", "space_group": "P-4m2", "property": "Mössbauer parameters", "of": {"nucleus": "119Sn"}, "method": {"name": "r²SCAN", "program": "dft", "known_error": "In our tests its isomer shifts missed 27 measured ones by 0.12 mm/s on average, and its splittings were typically a quarter off, and too large for tin(II)."}, "notes": ["The parameters are for atoms at rest. Velocities are for the γ ray of 23.87 keV. The splitting has the sign of eQVzz, for the excited level's tabulated quadrupole moment Q of −132 mb (Stone, IAEA, INDC(NDS)-0833, 2021). A site's number counts its element's sites in the structure's order.", "The isomer shift is against CaSnO₃ or SnO₂, from the density at the nucleus by a straight line that is fitted to the measured shifts of 27 sites. How well it ranks similar crystals hasn't been tested.", "Spin–orbit coupling is left out, which can move the gradients at and beside Ir and Sn. In our tests it moved some heavy elements' by next to nothing, and Bi's in Bi₂Se₃ by over half."], "values": {"sites": {"Sn1": {"isomer_shift_mm_per_s": 1.63, "quadrupole_splitting_mm_per_s": 0.65, "Vzz_1e21_V_per_m2": -7.82, "asymmetry": 0, "Vzz_axis": "along c"}, "Sn2": {"isomer_shift_mm_per_s": 1.63, "quadrupole_splitting_mm_per_s": 0.58, "Vzz_1e21_V_per_m2": -7.03, "asymmetry": 0, "Vzz_axis": "along c"}, "Sn3": {"isomer_shift_mm_per_s": 1.61, "quadrupole_splitting_mm_per_s": 0.68, "Vzz_1e21_V_per_m2": -7.83, "asymmetry": 0.53, "Vzz_axis": "along c (towards a neighbouring Ir)"}}, "mean_isomer_shift_mm_per_s": 1.62}, "structure": {"cell": {"a": 4.528, "c": 10.85}, "sites": [["Sr", "2g", 0, 0.5, 0.2448], ["Rh", "1a", 0, 0, 0], ["Ir", "1b", 0.5, 0.5, 0], ["Ir", "2g", 0, 0.5, 0.6308], ["Sn", "1c", 0.5, 0.5, 0.5], ["Sn", "1d", 0, 0, 0.5], ["Sn", "2g", 0, 0.5, 0.8745]], "relaxed_in": "r²SCAN", "starting_structure": "a calculated one from the Alexandria database"}, "ground_state": {"method": "r²SCAN", "program": "dft", "energy_above_hull_meV_per_atom": 0, "magnetic_order": "none"}, "notes_on_the_results": {"notes": ["By Löwdin's projections, Sn1's valence shell holds 1.32 s and 2.62 p electrons, of which the p orbital along the axis of Vzz holds 0.97 electrons, and the two across it 0.82 each on average; Sn2's valence shell holds 1.33 s and 2.62 p electrons, of which the p orbital along the axis of Vzz holds 0.97 electrons, and the two across it 0.83 each on average; Sn3's valence shell holds 1.31 s and 2.77 p electrons, of which the p orbital along the axis of Vzz holds 0.96 electrons, and the two across it 0.90 each on average. These counts move charge from anions to cations, so they compare only between sites with like neighbours, and to about 0.03 electron. In our tests an imbalance of under 0.2 electron followed the gradient poorly. In a few test crystals an s electron was worth about +3.6 mm/s of shift, and a p electron −0.4."]}, "run_times": {"this_property": ["r²SCAN single point with electric field gradients (10 atoms, 1,690 k-points): 30 s on 16 vCPUs (AMD EPYC).", "r²SCAN single point with electric field gradients (10 atoms, 784 k-points): 56 s on 4 vCPUs (AMD EPYC).", "r²SCAN single point (10 atoms, 384 k-points): 44 s on 4 vCPUs (AMD EPYC).", "Together these used 15 vCPU-minutes."]}}